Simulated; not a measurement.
{"formula": "SrLaAuO3", "space_group": "Cmcm", "property": "orbital make-up of the electronic states", "method": {"name": "r²SCAN, with Löwdin's projections of the states", "program": "our DFT code", "known_error": "In our tests on 61 crystals, our DFT code and VASP agreed within 0.05 eV on a centre and 1 point on a share nine times in ten, but another choice of orbitals often changes a share by 10 to 60% of itself, and typically moves a centre by 0.1 eV, or by 0.3 for an early metal's d and 0.7 for a metal's p."}, "notes": ["Our DFT code projects the states on free atoms' orbitals, made orthogonal by Löwdin's method, and our own script averages over energy, so counts and shares are approximate.", "A shell's centre is the mean energy of the middle 80% of its filled states, over all its element's atoms, and its marks are the means around their 10% and 90% points. Its count includes its share of the bonds, so a formally empty shell has one too.", "What a shell has below the lowest energy that is counted, as in the 2s bands of N, O and F, is left out, so its count can be short.", "Energies are from the valence-band top, and states are counted down to −12 eV. A shell may have gaps between its marks, so its centre is a mean and needn't be a level. Weight in a distant band can pull a mark far out, and the centre too.", "The shares of the highest filled and the lowest empty state are means over any states that are degenerate with them. Those within 0.3 eV can differ, since a flatter band nearby can outweigh that state.", "The rest of the states lies in shells that aren't named, such as most elements' outer s, or in no orbital, as between the atoms. Most metals' empty p shells aren't projected on, so their neighbours' counts and shares take in part of that weight.", "The empty d shell of Sr is projected on for the shares, and not for the counts.", "The d shells of Sr and La are wide enough to take in part of the neighbours' states, so their weight in the filled states can be too high.", "The f shell of La is empty in the free atom, so its count is mixed in from other states, and its weight in the filled states depends much on the projection.", "r²SCAN puts the empty f levels of La too low, so their share of the lowest empty states can be too high.", "These states are calculated without spin–orbit coupling, which would split Au 5d.", "The remaining notes are on the crystal's structure and ground state.", "In our tests on compounds of Rh, Ir, Pd, Pt or Au with oxygen or a halogen, the gap in r²SCAN was typically 30 to 50% narrower than HSE06's, which may itself be too wide.", "With spin–orbit coupling a gap in r²SCAN is usually too narrow, so it needn't be nearer the real one than the gap without."], "structure": {"cell": {"a": 3.955, "b": 13.346, "c": 8.672}, "sites": [["Sr", "4c", 0, 0.3208, 0.25], ["La", "4a", 0, 0, 0], ["Au", "4c", 0, 0.623, 0.25], ["O", "4c", 0, 0.9254, 0.25], ["O", "8f", 0, 0.3834, 0.52]], "relaxed_in": "r²SCAN", "starting_structure": "a calculated one from the Open Quantum Materials Database"}, "values": {"filled_shells": {"La 5d": {"electrons_per_atom": 1.3, "centre_eV": -2.4, "lower_mark_eV": -4.2, "upper_mark_eV": -0.9}, "La 4f": {"electrons_per_atom": 0.2, "centre_eV": -1.19, "lower_mark_eV": -3.1, "upper_mark_eV": -0.3}, "Au 5d": {"electrons_per_atom": 9.3, "centre_eV": -3.27, "lower_mark_eV": -4.7, "upper_mark_eV": -0.9}, "O 2p": {"electrons_per_atom": 5.0, "centre_eV": -1.85, "lower_mark_eV": -4.3, "upper_mark_eV": -0.4}}, "shares_within_0.3_eV_of_the_valence_band_top_percent": {"O 2p": 68, "Au 5d": 24, "La 4f": 2, "Sr 4d": 1, "La 5d": 1, "the rest": 3}, "shares_within_0.3_eV_of_the_conduction_band_bottom_percent": {"La 5d": 42, "O 2p": 16, "Sr 4d": 12, "La 4f": 3, "Au 5d": 1, "the rest": 27}, "shares_of_the_highest_filled_state_percent": {"O 2p": 73, "Au 5d": 22, "La 4f": 3, "the rest": 3}, "shares_of_the_lowest_empty_state_percent": {"La 5d": 46, "O 2p": 20, "Sr 4d": 11, "the rest": 23}}, "ground_state": {"method": "r²SCAN", "program": "our DFT code", "energy_above_hull_meV_per_atom": 95, "magnetic_order": "none"}, "run_times": {"this_property": ["Our DFT code, r²SCAN single point with density of states, 2 runs (12 atoms, 147 k-points, 1,575-point k-mesh for the density of states): 30 to 35 s each on 16 vCPUs (AMD EPYC).", "Of these, the runs added for the analysis of the shells (methods run: r²SCAN) used 8.0 vCPU-minutes.", "Of these, the runs added for the analysis of the band edges (methods run: r²SCAN) used 9.3 vCPU-minutes.", "A calculation may also rest on runs that weren't added for it."]}}